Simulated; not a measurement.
{"material": "amorphous Ga₁O₁.₂₉N₀.₁₄ on GaN", "family": "amorphous insulators on GaN and silicon carbide", "design": {"channel": "GaN", "host": "Ga", "guest": null, "share": 0.1, "nitrogen": 0.1}, "what": "one periodic stack of amorphous Ga₁O₁.₂₉N₀.₁₄ and GaN(0001), with two interfaces", "formula": "Ga175H18N129O78", "method": "Quenched from the melt with the learned potential PET-MAD, and partly relaxed in r²SCAN with the channel's inner planes held. The barriers use this stack's line-up, HSE06 edges for the channel, and dielectric-dependent PBE0 edges for the vibrating glass. The channel is two mirrored halves, whose backs are capped with hydrogen and face each other across a gap.", "check_against_measurements": {"summary": "Barriers for holes were compared with 18 photoemission values from three groups, mostly of simple oxides on GaN. A change of insulator within one group's values was 0.63 eV off, against 1.03 eV for predicting no change, but among the metal oxides alone it was hardly better than predicting no change. Barriers for electrons failed the same check (1.6 eV off, no better than no change), and oxynitrides, the interface's own dipole and the other properties are unchecked.", "properties": {"barrier for holes": {"bar": "missed, with an error in a change of 0.63 eV, where 0.5 was allowed and predicting no change gives 1.03", "least_change_taken_as_resolved": "0.65 eV"}}, "failed": {"barrier for electrons": "an error in a change of 1.63 eV, against a bar of 0.50 and 1.60 for predicting no change"}}, "known_limit": "Against 12 measured cases on GaN and SiC, ten of this method's conduction edges were within about 0.8 eV, as often high as low. MgO's was about 3 eV too low, and that of an oxide of Al and Ti 1.5 eV too high. So a change in the barrier for electrons between insulators was no better than predicting none.", "caveats": ["By our own rule, a cell is partly crystallised if its cations' strongest Bragg peak is over half a perfect crystal's. Glassy ones have 0.15 to 0.4 of it, and some lie between.", "The hybrid's gaps of these glasses can miss those of real films by about 2 eV either way. Silica's is 9.9 eV against a measured 8.9 (Afanas'ev and Stesmans, 2000), and MgO's barriers on GaN are 2.3 eV for holes and 0.1 for electrons, against a measured 1.2 and 2.8 (Supardan and colleagues, 2019)."], "against_photoemission": "This very pair wasn't compared. In the check's Ga₂O₃ on GaN, the insulator's conduction edge over the channel's valence edge is 0.38 eV below one group's measured value, and the barrier for holes is within 0.1 eV of one group's measured value. Nitrogen moves the valence edge, and this design may miss by another amount.", "quench_ps": 13.8, "partly_crystallised": false, "strongest_bragg_peak_of_the_cations": 0.21, "barriers_ev": {"electrons": 0.514, "holes": 0.616}, "r2scan_gap_at_one_k_point_ev": 1.383, "largest_force_left_ev_angstrom": 0.049, "structure_from_learned_potential": {"lattice_angstrom": [[9.567, 5.524, 0.0], [-9.567, 5.524, 0.0], [0.0, 0.0, 47.8]], "sites_fractional": [["Ga", 0.0023, 0.4982, 0.5868], ["Ga", 0.1701, 0.8342, 0.5867], ["Ga", 0.997, 0.9986, 0.5883], ["Ga", 0.1688, 0.3333, 0.5871], ["Ga", 0.3344, 0.6656, 0.587], ["Ga", 0.3358, 0.1648, 0.5867], ["Ga", 0.501, 0.4996, 0.5853], ["Ga", 0.6674, 0.831, 0.5846], ["Ga", 0.5028, 0.9995, 0.5867], ["Ga", 0.669, 0.334, 0.5864], ["Ga", 0.8345, 0.6645, 0.5862], ["Ga", 0.8342, 0.1649, 0.587], ["N", 0.1675, 0.6651, 0.5737], ["N", 0.3366, 0.9996, 0.5732], ["N", 0.168, 0.1653, 0.5745], ["N", 0.3342, 0.5001, 0.5732], ["N", 0.4989, 0.832, 0.5731], ["N", 0.5018, 0.3327, 0.5733], ["N", 0.6686, 0.6644, 0.5723], ["N", 0.8326, 0.0003, 0.5729], ["N", 0.6685, 0.1669, 0.5737], ["N", 0.8365, 0.4983, 0.5733], ["N", 0.0019, 0.8331, 0.5742], ["N", 0.0005, 0.331, 0.5737], ["Ga", 0.1668, 0.6665, 0.5328], ["Ga", 0.3339, 1.0, 0.5326], ["Ga", 0.1667, 0.1663, 0.5333], ["Ga", 0.3332, 0.5001, 0.5325], ["Ga", 0.4994, 0.8331, 0.5325], ["Ga", 0.5002, 0.333, 0.5325], ["Ga", 0.667, 0.6662, 0.532], ["Ga", 0.8337, 0.0005, 0.5325], ["Ga", 0.667, 0.1666, 0.5328], ["Ga", 0.8339, 0.4998, 0.5326], ["Ga", 0.0003, 0.8337, 0.5331], ["Ga", 1.0, 0.333, 0.5328], ["N", 0.0, 0.5, 0.5193], ["N", 0.1667, 0.8333, 0.5193], ["N", 0.0, 0.0, 0.5193], ["N", 0.1667, 0.3333, 0.5193], ["N", 0.3333, 0.6667, 0.5193], ["N", 0.3333, 0.1667, 0.5193], ["N", 0.5, 0.5, 0.5193], ["N", 0.6667, 0.8333, 0.5193], ["N", 0.5, 0.0, 0.5193], ["N", 0.6667, 0.3333, 0.5193], ["N", 0.8333, 0.6667, 0.5193], ["N", 0.8333, 0.1667, 0.5193], ["Ga", 0.0, 0.5, 0.4783], ["Ga", 0.1667, 0.8333, 0.4783], ["Ga", 0.0, 0.0, 0.4783], ["Ga", 0.1667, 0.3333, 0.4783], ["Ga", 0.3333, 0.6667, 0.4783], ["Ga", 0.3333, 0.1667, 0.4783], ["Ga", 0.5, 0.5, 0.4783], ["Ga", 0.6667, 0.8333, 0.4783], ["Ga", 0.5, 0.0, 0.4783], ["Ga", 0.6667, 0.3333, 0.4783], ["Ga", 0.8333, 0.6667, 0.4783], ["Ga", 0.8333, 0.1667, 0.4783], ["N", 0.1667, 0.6667, 0.4649], ["N", 0.3333, 1.0, 0.4649], ["N", 0.1667, 0.1667, 0.4649], ["N", 0.3333, 0.5, 0.4649], ["N", 0.5, 0.8333, 0.4649], ["N", 0.5, 0.3333, 0.4649], ["N", 0.6667, 0.6667, 0.4649], ["N", 0.8333, 1.0, 0.4649], ["N", 0.6667, 0.1667, 0.4649], ["N", 0.8333, 0.5, 0.4649], ["N", 0.0, 0.8333, 0.4649], ["N", 1.0, 0.3333, 0.4649], ["Ga", 0.1667, 0.6667, 0.424], ["Ga", 0.3333, 1.0, 0.424], ["Ga", 0.1667, 0.1667, 0.424], ["Ga", 0.3333, 0.5, 0.424], ["Ga", 0.5, 0.8333, 0.424], ["Ga", 0.5, 0.3333, 0.424], ["Ga", 0.6667, 0.6667, 0.424], ["Ga", 0.8333, 1.0, 0.424], ["Ga", 0.6667, 0.1667, 0.424], ["Ga", 0.8333, 0.5, 0.424], ["Ga", 0.0, 0.8333, 0.424], ["Ga", 1.0, 0.3333, 0.424], ["N", 0.0, 0.5, 0.4106], ["N", 0.1667, 0.8333, 0.4106], ["N", 0.0, 0.0, 0.4106], ["N", 0.1667, 0.3333, 0.4106], ["N", 0.3333, 0.6667, 0.4106], ["N", 0.3333, 0.1667, 0.4106], ["N", 0.5, 0.5, 0.4106], ["N", 0.6667, 0.8333, 0.4106], ["N", 0.5, 0.0, 0.4106], ["N", 0.6667, 0.3333, 0.4106], ["N", 0.8333, 0.6667, 0.4106], ["N", 0.8333, 0.1667, 0.4106], ["Ga", 0.0, 0.5, 0.3696], ["Ga", 0.1667, 0.8333, 0.3696], ["Ga", 0.0, 0.0, 0.3696], ["Ga", 0.1667, 0.3333, 0.3696], ["Ga", 0.3333, 0.6667, 0.3696], ["Ga", 0.3333, 0.1667, 0.3696], ["Ga", 0.5, 0.5, 0.3696], ["Ga", 0.6667, 0.8333, 0.3696], ["Ga", 0.5, 0.0, 0.3696], ["Ga", 0.6667, 0.3333, 0.3696], ["Ga", 0.8333, 0.6667, 0.3696], ["Ga", 0.8333, 0.1667, 0.3696], ["N", 0.1667, 0.6667, 0.3563], ["N", 0.3333, 1.0, 0.3563], ["N", 0.1667, 0.1667, 0.3563], ["N", 0.3333, 0.5, 0.3563], ["N", 0.5, 0.8333, 0.3563], ["N", 0.5, 0.3333, 0.3563], ["N", 0.6667, 0.6667, 0.3563], ["N", 0.8333, 1.0, 0.3563], ["N", 0.6667, 0.1667, 0.3563], ["N", 0.8333, 0.5, 0.3563], ["N", 0.0, 0.8333, 0.3563], ["N", 1.0, 0.3333, 0.3563], ["H", 0.3333, 1.0, 0.3349], ["H", 0.1667, 0.1667, 0.3349], ["H", 0.3333, 0.5, 0.3349], ["H", 0.5, 0.8333, 0.3349], ["H", 0.6667, 0.6667, 0.3349], ["H", 0.6667, 0.1667, 0.3349], ["H", 0.8333, 0.5, 0.3349], ["H", 0.0, 0.8333, 0.3349], ["H", 1.0, 0.3333, 0.3349], ["Ga", 0.9945, 0.4984, 0.9966], ["Ga", 0.1689, 0.8315, 0.0027], ["Ga", 0.9991, 0.9976, 0.002], ["Ga", 0.1631, 0.3352, 0.0027], ["Ga", 0.334, 0.6668, 0.0004], ["Ga", 0.3302, 0.1645, 0.9991], ["Ga", 0.4996, 0.4994, 0.0015], ["Ga", 0.6682, 0.8344, 0.0007], ["Ga", 0.5027, 0.0022, 0.9996], ["Ga", 0.6657, 0.3336, 0.9989], ["Ga", 0.8376, 0.6675, 0.9993], ["Ga", 0.8368, 0.1659, 0.0006], ["N", 0.1648, 0.6611, 0.013], ["N", 0.3362, 0.0027, 0.0134], ["N", 0.1655, 0.1666, 0.0136], ["N", 0.334, 0.5016, 0.0143], ["N", 0.5014, 0.8352, 0.0134], ["N", 0.4976, 0.331, 0.0129], ["N", 0.6689, 0.6667, 0.0125], ["N", 0.8322, 0.9981, 0.0143], ["N", 0.669, 0.1679, 0.0123], ["N", 0.8304, 0.4991, 0.0129], ["N", 0.0016, 0.8318, 0.0144], ["N", 0.9972, 0.3351, 0.0139], ["Ga", 0.1657, 0.6644, 0.0541], ["Ga", 0.3342, 0.001, 0.0544], ["Ga", 0.167, 0.1666, 0.0545], ["Ga", 0.3336, 0.5007, 0.0549], ["Ga", 0.5002, 0.8338, 0.0543], ["Ga", 0.4999, 0.3326, 0.0541], ["Ga", 0.6677, 0.6669, 0.0541], ["Ga", 0.8331, 1.0, 0.0548], ["Ga", 0.6672, 0.1672, 0.0539], ["Ga", 0.8335, 0.4998, 0.0537], ["Ga", 0.9997, 0.8325, 0.0549], ["Ga", 0.9992, 0.3343, 0.0544], ["N", 0.0, 0.5, 0.0677], ["N", 0.1667, 0.8333, 0.0677], ["N", 0.0, 0.0, 0.0677], ["N", 0.1667, 0.3333, 0.0677], ["N", 0.3333, 0.6667, 0.0677], ["N", 0.3333, 0.1667, 0.0677], ["N", 0.5, 0.5, 0.0677], ["N", 0.6667, 0.8333, 0.0677], ["N", 0.5, 0.0, 0.0677], ["N", 0.6667, 0.3333, 0.0677], ["N", 0.8333, 0.6667, 0.0677], ["N", 0.8333, 0.1667, 0.0677], ["Ga", 0.0, 0.5, 0.1087], ["Ga", 0.1667, 0.8333, 0.1087], ["Ga", 0.0, 0.0, 0.1087], ["Ga", 0.1667, 0.3333, 0.1087], ["Ga", 0.3333, 0.6667, 0.1087], ["Ga", 0.3333, 0.1667, 0.1087], ["Ga", 0.5, 0.5, 0.1087], ["Ga", 0.6667, 0.8333, 0.1087], ["Ga", 0.5, 0.0, 0.1087], ["Ga", 0.6667, 0.3333, 0.1087], ["Ga", 0.8333, 0.6667, 0.1087], ["Ga", 0.8333, 0.1667, 0.1087], ["N", 0.1667, 0.6667, 0.1221], ["N", 0.3333, 1.0, 0.1221], ["N", 0.1667, 0.1667, 0.1221], ["N", 0.3333, 0.5, 0.1221], ["N", 0.5, 0.8333, 0.1221], ["N", 0.5, 0.3333, 0.1221], ["N", 0.6667, 0.6667, 0.1221], ["N", 0.8333, 1.0, 0.1221], ["N", 0.6667, 0.1667, 0.1221], ["N", 0.8333, 0.5, 0.1221], ["N", 0.0, 0.8333, 0.1221], ["N", 1.0, 0.3333, 0.1221], ["Ga", 0.1667, 0.6667, 0.163], ["Ga", 0.3333, 1.0, 0.163], ["Ga", 0.1667, 0.1667, 0.163], ["Ga", 0.3333, 0.5, 0.163], ["Ga", 0.5, 0.8333, 0.163], ["Ga", 0.5, 0.3333, 0.163], ["Ga", 0.6667, 0.6667, 0.163], ["Ga", 0.8333, 1.0, 0.163], ["Ga", 0.6667, 0.1667, 0.163], ["Ga", 0.8333, 0.5, 0.163], ["Ga", 0.0, 0.8333, 0.163], ["Ga", 1.0, 0.3333, 0.163], ["N", 0.0, 0.5, 0.1764], ["N", 0.1667, 0.8333, 0.1764], ["N", 0.0, 0.0, 0.1764], ["N", 0.1667, 0.3333, 0.1764], ["N", 0.3333, 0.6667, 0.1764], ["N", 0.3333, 0.1667, 0.1764], ["N", 0.5, 0.5, 0.1764], ["N", 0.6667, 0.8333, 0.1764], ["N", 0.5, 0.0, 0.1764], ["N", 0.6667, 0.3333, 0.1764], ["N", 0.8333, 0.6667, 0.1764], ["N", 0.8333, 0.1667, 0.1764], ["Ga", 0.0, 0.5, 0.2173], ["Ga", 0.1667, 0.8333, 0.2173], ["Ga", 0.0, 0.0, 0.2173], ["Ga", 0.1667, 0.3333, 0.2173], ["Ga", 0.3333, 0.6667, 0.2173], ["Ga", 0.3333, 0.1667, 0.2173], ["Ga", 0.5, 0.5, 0.2173], ["Ga", 0.6667, 0.8333, 0.2173], ["Ga", 0.5, 0.0, 0.2173], ["Ga", 0.6667, 0.3333, 0.2173], ["Ga", 0.8333, 0.6667, 0.2173], ["Ga", 0.8333, 0.1667, 0.2173], ["N", 0.1667, 0.6667, 0.2307], ["N", 0.3333, 1.0, 0.2307], ["N", 0.1667, 0.1667, 0.2307], ["N", 0.3333, 0.5, 0.2307], ["N", 0.5, 0.8333, 0.2307], ["N", 0.5, 0.3333, 0.2307], ["N", 0.6667, 0.6667, 0.2307], ["N", 0.8333, 1.0, 0.2307], ["N", 0.6667, 0.1667, 0.2307], ["N", 0.8333, 0.5, 0.2307], ["N", 0.0, 0.8333, 0.2307], ["N", 1.0, 0.3333, 0.2307], ["H", 0.3333, 1.0, 0.2521], ["H", 0.1667, 0.1667, 0.2521], ["H", 0.3333, 0.5, 0.2521], ["H", 0.5, 0.8333, 0.2521], ["H", 0.6667, 0.6667, 0.2521], ["H", 0.6667, 0.1667, 0.2521], ["H", 0.8333, 0.5, 0.2521], ["H", 0.0, 0.8333, 0.2521], ["H", 1.0, 0.3333, 0.2521], ["O", 0.2041, 0.8392, 0.6246], ["Ga", 0.8551, 0.0043, 0.6499], ["Ga", 0.63, 0.0109, 0.8488], ["Ga", 0.8961, 0.6618, 0.7813], ["N", 0.0358, 0.6274, 0.7727], ["O", 0.4292, 0.1041, 0.9129], ["O", 0.3665, 0.7018, 0.9613], ["O", 0.31, 0.6001, 0.7768], ["Ga", 0.2063, 0.1851, 0.8287], ["Ga", 0.5125, 0.8297, 0.6444], ["O", 0.0065, 0.5001, 0.6264], ["O", 0.265, 0.533, 0.8782], ["N", 0.4972, 0.8572, 0.8682], ["O", 0.008, 0.1753, 0.6687], ["Ga", 0.4072, 0.9516, 0.884], ["Ga", 0.1713, 0.6753, 0.6466], ["O", 0.6833, 0.1678, 0.7141], ["O", 0.1686, 0.0039, 0.6675], ["N", 0.9652, 0.4709, 0.9578], ["Ga", 0.9814, 0.9586, 0.7304], ["O", 0.3666, 0.999, 0.7189], ["O", 0.6494, 0.3344, 0.9599], ["O", 0.5179, 0.6685, 0.6657], ["O", 0.1391, 0.527, 0.8266], ["Ga", 0.6853, 0.9168, 0.791], ["O", 0.555, 0.1245, 0.8626], ["Ga", 0.8521, 0.2396, 0.8905], ["N", 0.7642, 0.5278, 0.9064], ["O", 0.4747, 0.5055, 0.9624], ["Ga", 0.5809, 0.173, 0.9369], ["O", 0.0046, 0.6656, 0.664], ["N", 0.0998, 0.9351, 0.9146], ["Ga", 0.2733, 0.9719, 0.8247], ["O", 0.746, 0.2363, 0.9189], ["Ga", 0.0449, 0.3227, 0.8248], ["O", 0.2056, 0.6671, 0.719], ["Ga", 0.0189, 0.5793, 0.7356], ["N", 0.5132, 0.8279, 0.7188], ["O", 0.191, 0.3132, 0.8052], ["O", 0.6724, 0.8343, 0.9607], ["O", 0.0297, 0.6683, 0.8688], ["Ga", 0.0836, 0.8504, 0.8805], ["O", 0.8164, 0.815, 0.6675], ["O", 0.2612, 0.2709, 0.9143], ["O", 0.7125, 0.5578, 0.7669], ["O", 0.6725, 0.3304, 0.626], ["Ga", 0.0112, 0.3299, 0.6471], ["Ga", 0.188, 0.3399, 0.8873], ["O", 0.6264, 0.6537, 0.8654], ["O", 0.972, 0.9913, 0.6252], ["O", 0.8663, 0.6689, 0.9604], ["Ga", 0.9958, 0.3295, 0.9459], ["O", 0.4929, 0.49, 0.6244], ["O", 0.4986, 0.5437, 0.8163], ["O", 0.8928, 0.2847, 0.8063], ["O", 0.371, 0.1758, 0.8285], ["Ga", 0.3359, 0.4886, 0.648], ["Ga", 0.579, 0.3716, 0.7603], ["Ga", 0.5366, 0.4664, 0.697], ["O", 0.8052, 0.9336, 0.8179], ["O", 0.836, 0.1741, 0.6271], ["O", 0.3387, 0.6682, 0.6268], ["O", 0.0082, 0.8323, 0.7125], ["Ga", 0.1848, 0.6553, 0.7958], ["Ga", 0.9969, 0.8251, 0.675], ["O", 0.8474, 0.0018, 0.9083], ["Ga", 0.5997, 0.5231, 0.8944], ["Ga", 0.8409, 0.5088, 0.8731], ["Ga", 0.3205, 0.9983, 0.6484], ["Ga", 0.3538, 0.841, 0.7064], ["Ga", 0.6716, 0.1722, 0.6454], ["O", 0.3387, 0.8362, 0.6668], ["O", 0.802, 0.628, 0.624], ["O", 0.8387, 0.3359, 0.6667], ["Ga", 0.6561, 0.8035, 0.6936], ["O", 0.812, 0.1101, 0.8626], ["O", 0.3021, 0.8106, 0.9097], ["O", 0.7401, 0.0618, 0.7647], ["O", 0.9582, 0.8963, 0.8619], ["O", 0.6965, 0.4416, 0.8451], ["O", 0.679, 0.9606, 0.6673], ["Ga", 0.8179, 0.4875, 0.9411], ["O", 0.8685, 0.1517, 0.9625], ["O", 0.4934, 0.0073, 0.9603], ["O", 0.0143, 0.3943, 0.7227], ["N", 0.0948, 0.216, 0.8564], ["O", 0.6215, 0.2598, 0.7789], ["O", 0.1196, 0.9989, 0.8137], ["Ga", 0.0198, 0.8332, 0.9465], ["Ga", 0.8399, 0.506, 0.6476], ["Ga", 0.9327, 0.8823, 0.8231], ["O", 0.8464, 0.4991, 0.7189], ["O", 0.9752, 0.9615, 0.964], ["O", 0.1644, 0.3536, 0.9638], ["Ga", 0.7198, 0.7108, 0.749], ["O", 0.1774, 0.5018, 0.6681], ["O", 0.9344, 0.408, 0.8699], ["Ga", 0.5073, 0.1625, 0.7077], ["O", 0.317, 0.1846, 0.9603], ["Ga", 0.3155, 0.3026, 0.734], ["O", 0.4008, 0.3651, 0.7685], ["O", 0.1724, 0.3616, 0.6252], ["Ga", 0.1225, 0.5645, 0.8639], ["O", 0.1478, 0.1513, 0.7202], ["O", 0.3671, 0.1608, 0.6248], ["O", 0.284, 0.8323, 0.8093], ["O", 0.2569, 0.9464, 0.8633], ["O", 0.8047, 0.9412, 0.7194], ["O", 0.1781, 0.8378, 0.9641], ["O", 0.5995, 0.7543, 0.7685], ["N", 0.4978, 0.3184, 0.7227], ["Ga", 0.7254, 0.188, 0.7905], ["Ga", 0.4922, 0.3237, 0.646], ["Ga", 0.3552, 0.4687, 0.7931], ["O", 0.6539, 0.4877, 0.6661], ["Ga", 0.6582, 0.5826, 0.8324], ["O", 0.6137, 0.0162, 0.8107], ["Ga", 0.4763, 0.6875, 0.8765], ["O", 0.5098, 0.1599, 0.6673], ["O", 0.6508, 0.8057, 0.6225], ["O", 0.8983, 0.8339, 0.7628], ["Ga", 0.5119, 0.6793, 0.9463], ["Ga", 0.4309, 0.6783, 0.746], ["O", 0.8432, 0.6915, 0.8166], ["N", 0.3581, 0.3492, 0.6718], ["Ga", 0.8422, 0.988, 0.9449], ["O", 0.3322, 0.4877, 0.7248], ["Ga", 0.5214, 0.2687, 0.8549], ["Ga", 0.1868, 0.4952, 0.7069], ["Ga", 0.9333, 0.0421, 0.8743], ["Ga", 0.3149, 0.3472, 0.9491], ["Ga", 0.3308, 0.8414, 0.9457], ["Ga", 0.669, 0.6603, 0.6431], ["O", 0.5289, 0.0003, 0.626], ["O", 0.5035, 0.6157, 0.9112], ["O", 0.4641, 0.3603, 0.878], ["O", 0.0262, 0.3009, 0.9091], ["Ga", 0.841, 0.3414, 0.7065], ["Ga", 0.1762, 0.1742, 0.6785], ["Ga", 0.6775, 0.0066, 0.7294], ["Ga", 0.2647, 0.1, 0.9223], ["O", 0.6313, 0.6432, 0.715]]}, "structure_after_r2scan": {"lattice_angstrom": [[9.567, 5.524, 0.0], [-9.567, 5.524, 0.0], [0.0, 0.0, 47.8]], "sites_fractional": [["Ga", 0.0028, 0.4991, 0.587], ["Ga", 0.171, 0.8351, 0.5869], ["Ga", 0.9969, 0.9992, 0.5883], ["Ga", 0.1694, 0.3345, 0.5873], ["Ga", 0.3351, 0.6665, 0.5872], ["Ga", 0.3366, 0.1657, 0.587], ["Ga", 0.5017, 0.5006, 0.5856], ["Ga", 0.6679, 0.8316, 0.5848], ["Ga", 0.5034, 0.0004, 0.587], ["Ga", 0.6694, 0.3348, 0.5866], ["Ga", 0.8351, 0.6654, 0.5864], ["Ga", 0.8346, 0.166, 0.5873], ["N", 0.1683, 0.6659, 0.5738], ["N", 0.3374, 0.0006, 0.5733], ["N", 0.1687, 0.1663, 0.5747], ["N", 0.335, 0.5011, 0.5733], ["N", 0.4995, 0.833, 0.5733], ["N", 0.5026, 0.3337, 0.5734], ["N", 0.6693, 0.6652, 0.5724], ["N", 0.8325, 0.0011, 0.5729], ["N", 0.669, 0.1677, 0.5738], ["N", 0.8369, 0.4991, 0.5734], ["N", 0.0026, 0.8339, 0.5743], ["N", 0.0012, 0.3319, 0.5739], ["Ga", 0.1669, 0.6666, 0.5329], ["Ga", 0.334, 0.0001, 0.5327], ["Ga", 0.1668, 0.1665, 0.5334], ["Ga", 0.3333, 0.5003, 0.5326], ["Ga", 0.4994, 0.8333, 0.5326], ["Ga", 0.5003, 0.3332, 0.5326], ["Ga", 0.6671, 0.6663, 0.5322], ["Ga", 0.8337, 0.0007, 0.5326], ["Ga", 0.6671, 0.1667, 0.5329], ["Ga", 0.8339, 0.4999, 0.5327], ["Ga", 0.0004, 0.8337, 0.5332], ["Ga", 0.0, 0.333, 0.533], ["N", 0.0, 0.5, 0.5193], ["N", 0.1667, 0.8333, 0.5193], ["N", 0.0, 0.0, 0.5193], ["N", 0.1667, 0.3333, 0.5193], ["N", 0.3333, 0.6667, 0.5193], ["N", 0.3333, 0.1667, 0.5193], ["N", 0.5, 0.5, 0.5193], ["N", 0.6667, 0.8333, 0.5193], ["N", 0.5, 0.0, 0.5193], ["N", 0.6667, 0.3333, 0.5193], ["N", 0.8333, 0.6667, 0.5193], ["N", 0.8333, 0.1667, 0.5193], ["Ga", 0.0, 0.5, 0.4783], ["Ga", 0.1667, 0.8333, 0.4783], ["Ga", 0.0, 0.0, 0.4783], ["Ga", 0.1667, 0.3333, 0.4783], ["Ga", 0.3333, 0.6667, 0.4783], ["Ga", 0.3333, 0.1667, 0.4783], ["Ga", 0.5, 0.5, 0.4783], ["Ga", 0.6667, 0.8333, 0.4783], ["Ga", 0.5, 0.0, 0.4783], ["Ga", 0.6667, 0.3333, 0.4783], ["Ga", 0.8333, 0.6667, 0.4783], ["Ga", 0.8333, 0.1667, 0.4783], ["N", 0.1667, 0.6667, 0.4649], ["N", 0.3333, 1.0, 0.4649], ["N", 0.1667, 0.1667, 0.4649], ["N", 0.3333, 0.5, 0.4649], ["N", 0.5, 0.8333, 0.4649], ["N", 0.5, 0.3333, 0.4649], ["N", 0.6667, 0.6667, 0.4649], ["N", 0.8333, 1.0, 0.4649], ["N", 0.6667, 0.1667, 0.4649], ["N", 0.8333, 0.5, 0.4649], ["N", 0.0, 0.8333, 0.4649], ["N", 1.0, 0.3333, 0.4649], ["Ga", 0.1667, 0.6667, 0.424], ["Ga", 0.3333, 1.0, 0.424], ["Ga", 0.1667, 0.1667, 0.424], ["Ga", 0.3333, 0.5, 0.424], ["Ga", 0.5, 0.8333, 0.424], ["Ga", 0.5, 0.3333, 0.424], ["Ga", 0.6667, 0.6667, 0.424], ["Ga", 0.8333, 1.0, 0.424], ["Ga", 0.6667, 0.1667, 0.424], ["Ga", 0.8333, 0.5, 0.424], ["Ga", 0.0, 0.8333, 0.424], ["Ga", 1.0, 0.3333, 0.424], ["N", 0.0, 0.5, 0.4106], ["N", 0.1667, 0.8333, 0.4106], ["N", 0.0, 0.0, 0.4106], ["N", 0.1667, 0.3333, 0.4106], ["N", 0.3333, 0.6667, 0.4106], ["N", 0.3333, 0.1667, 0.4106], ["N", 0.5, 0.5, 0.4106], ["N", 0.6667, 0.8333, 0.4106], ["N", 0.5, 0.0, 0.4106], ["N", 0.6667, 0.3333, 0.4106], ["N", 0.8333, 0.6667, 0.4106], ["N", 0.8333, 0.1667, 0.4106], ["Ga", 0.0, 0.5, 0.3696], ["Ga", 0.1667, 0.8333, 0.3696], ["Ga", 0.0, 0.0, 0.3696], ["Ga", 0.1667, 0.3333, 0.3696], ["Ga", 0.3333, 0.6667, 0.3696], ["Ga", 0.3333, 0.1667, 0.3696], ["Ga", 0.5, 0.5, 0.3696], ["Ga", 0.6667, 0.8333, 0.3696], ["Ga", 0.5, 0.0, 0.3696], ["Ga", 0.6667, 0.3333, 0.3696], ["Ga", 0.8333, 0.6667, 0.3696], ["Ga", 0.8333, 0.1667, 0.3696], ["N", 0.1667, 0.6667, 0.3563], ["N", 0.3333, 1.0, 0.3563], ["N", 0.1667, 0.1667, 0.3563], ["N", 0.3333, 0.5, 0.3563], ["N", 0.5, 0.8333, 0.3563], ["N", 0.5, 0.3333, 0.3563], ["N", 0.6667, 0.6667, 0.3563], ["N", 0.8333, 1.0, 0.3563], ["N", 0.6667, 0.1667, 0.3563], ["N", 0.8333, 0.5, 0.3563], ["N", 0.0, 0.8333, 0.3563], ["N", 1.0, 0.3333, 0.3563], ["H", 0.3333, 1.0, 0.3349], ["H", 0.1667, 0.1667, 0.3349], ["H", 0.3333, 0.5, 0.3349], ["H", 0.5, 0.8333, 0.3349], ["H", 0.6667, 0.6667, 0.3349], ["H", 0.6667, 0.1667, 0.3349], ["H", 0.8333, 0.5, 0.3349], ["H", 0.0, 0.8333, 0.3349], ["H", 1.0, 0.3333, 0.3349], ["Ga", 0.9921, 0.498, 0.9964], ["Ga", 0.1673, 0.8325, 0.0023], ["Ga", 0.9973, 0.9982, 0.0017], ["Ga", 0.1617, 0.3361, 0.0023], ["Ga", 0.3321, 0.6677, 0.0002], ["Ga", 0.3287, 0.1652, 0.999], ["Ga", 0.4979, 0.4996, 0.0013], ["Ga", 0.6666, 0.8349, 0.0005], ["Ga", 0.5011, 0.0026, 0.9994], ["Ga", 0.6639, 0.334, 0.9987], ["Ga", 0.836, 0.6679, 0.9992], ["Ga", 0.8352, 0.1662, 0.0004], ["N", 0.1631, 0.662, 0.0129], ["N", 0.3349, 0.0033, 0.0134], ["N", 0.164, 0.1673, 0.0135], ["N", 0.3325, 0.5025, 0.0142], ["N", 0.5001, 0.8357, 0.0134], ["N", 0.496, 0.3315, 0.0129], ["N", 0.6673, 0.6671, 0.0126], ["N", 0.8308, 0.9985, 0.0143], ["N", 0.6676, 0.1683, 0.0123], ["N", 0.8287, 0.4994, 0.013], ["N", 0.0002, 0.8327, 0.0144], ["N", 0.9959, 0.3353, 0.0139], ["Ga", 0.1655, 0.6646, 0.0539], ["Ga", 0.3341, 0.0011, 0.0542], ["Ga", 0.1668, 0.1667, 0.0543], ["Ga", 0.3333, 0.5008, 0.0547], ["Ga", 0.5001, 0.8339, 0.0542], ["Ga", 0.4998, 0.3327, 0.0539], ["Ga", 0.6676, 0.6669, 0.054], ["Ga", 0.8329, 1.0, 0.0547], ["Ga", 0.667, 0.1672, 0.0537], ["Ga", 0.8332, 0.4998, 0.0536], ["Ga", 0.9996, 0.8326, 0.0547], ["Ga", 0.9991, 0.3343, 0.0543], ["N", 0.0, 0.5, 0.0677], ["N", 0.1667, 0.8333, 0.0677], ["N", 0.0, 0.0, 0.0677], ["N", 0.1667, 0.3333, 0.0677], ["N", 0.3333, 0.6667, 0.0677], ["N", 0.3333, 0.1667, 0.0677], ["N", 0.5, 0.5, 0.0677], ["N", 0.6667, 0.8333, 0.0677], ["N", 0.5, 0.0, 0.0677], ["N", 0.6667, 0.3333, 0.0677], ["N", 0.8333, 0.6667, 0.0677], ["N", 0.8333, 0.1667, 0.0677], ["Ga", 0.0, 0.5, 0.1087], ["Ga", 0.1667, 0.8333, 0.1087], ["Ga", 0.0, 0.0, 0.1087], ["Ga", 0.1667, 0.3333, 0.1087], ["Ga", 0.3333, 0.6667, 0.1087], ["Ga", 0.3333, 0.1667, 0.1087], ["Ga", 0.5, 0.5, 0.1087], ["Ga", 0.6667, 0.8333, 0.1087], ["Ga", 0.5, 0.0, 0.1087], ["Ga", 0.6667, 0.3333, 0.1087], ["Ga", 0.8333, 0.6667, 0.1087], ["Ga", 0.8333, 0.1667, 0.1087], ["N", 0.1667, 0.6667, 0.1221], ["N", 0.3333, 1.0, 0.1221], ["N", 0.1667, 0.1667, 0.1221], ["N", 0.3333, 0.5, 0.1221], ["N", 0.5, 0.8333, 0.1221], ["N", 0.5, 0.3333, 0.1221], ["N", 0.6667, 0.6667, 0.1221], ["N", 0.8333, 1.0, 0.1221], ["N", 0.6667, 0.1667, 0.1221], ["N", 0.8333, 0.5, 0.1221], ["N", 0.0, 0.8333, 0.1221], ["N", 1.0, 0.3333, 0.1221], ["Ga", 0.1667, 0.6667, 0.163], ["Ga", 0.3333, 1.0, 0.163], ["Ga", 0.1667, 0.1667, 0.163], ["Ga", 0.3333, 0.5, 0.163], ["Ga", 0.5, 0.8333, 0.163], ["Ga", 0.5, 0.3333, 0.163], ["Ga", 0.6667, 0.6667, 0.163], ["Ga", 0.8333, 1.0, 0.163], ["Ga", 0.6667, 0.1667, 0.163], ["Ga", 0.8333, 0.5, 0.163], ["Ga", 0.0, 0.8333, 0.163], ["Ga", 1.0, 0.3333, 0.163], ["N", 0.0, 0.5, 0.1764], ["N", 0.1667, 0.8333, 0.1764], ["N", 0.0, 0.0, 0.1764], ["N", 0.1667, 0.3333, 0.1764], ["N", 0.3333, 0.6667, 0.1764], ["N", 0.3333, 0.1667, 0.1764], ["N", 0.5, 0.5, 0.1764], ["N", 0.6667, 0.8333, 0.1764], ["N", 0.5, 0.0, 0.1764], ["N", 0.6667, 0.3333, 0.1764], ["N", 0.8333, 0.6667, 0.1764], ["N", 0.8333, 0.1667, 0.1764], ["Ga", 0.0, 0.5, 0.2173], ["Ga", 0.1667, 0.8333, 0.2173], ["Ga", 0.0, 0.0, 0.2173], ["Ga", 0.1667, 0.3333, 0.2173], ["Ga", 0.3333, 0.6667, 0.2173], ["Ga", 0.3333, 0.1667, 0.2173], ["Ga", 0.5, 0.5, 0.2173], ["Ga", 0.6667, 0.8333, 0.2173], ["Ga", 0.5, 0.0, 0.2173], ["Ga", 0.6667, 0.3333, 0.2173], ["Ga", 0.8333, 0.6667, 0.2173], ["Ga", 0.8333, 0.1667, 0.2173], ["N", 0.1667, 0.6667, 0.2307], ["N", 0.3333, 1.0, 0.2307], ["N", 0.1667, 0.1667, 0.2307], ["N", 0.3333, 0.5, 0.2307], ["N", 0.5, 0.8333, 0.2307], ["N", 0.5, 0.3333, 0.2307], ["N", 0.6667, 0.6667, 0.2307], ["N", 0.8333, 1.0, 0.2307], ["N", 0.6667, 0.1667, 0.2307], ["N", 0.8333, 0.5, 0.2307], ["N", 0.0, 0.8333, 0.2307], ["N", 1.0, 0.3333, 0.2307], ["H", 0.3333, 1.0, 0.2521], ["H", 0.1667, 0.1667, 0.2521], ["H", 0.3333, 0.5, 0.2521], ["H", 0.5, 0.8333, 0.2521], ["H", 0.6667, 0.6667, 0.2521], ["H", 0.6667, 0.1667, 0.2521], ["H", 0.8333, 0.5, 0.2521], ["H", 0.0, 0.8333, 0.2521], ["H", 1.0, 0.3333, 0.2521], ["O", 0.2066, 0.841, 0.6247], ["Ga", 0.8567, 0.0077, 0.6504], ["Ga", 0.6261, 0.0135, 0.8488], ["Ga", 0.8962, 0.6646, 0.7816], ["N", 0.0359, 0.6304, 0.773], ["O", 0.4245, 0.1019, 0.9133], ["O", 0.3632, 0.703, 0.9613], ["O", 0.3103, 0.6057, 0.777], ["Ga", 0.2042, 0.191, 0.829], ["Ga", 0.5134, 0.8315, 0.6446], ["O", 0.0074, 0.5028, 0.6266], ["O", 0.2633, 0.5355, 0.8787], ["N", 0.4946, 0.8594, 0.8683], ["O", 0.01, 0.1773, 0.6685], ["Ga", 0.4028, 0.9513, 0.8839], ["Ga", 0.1737, 0.678, 0.647], ["O", 0.6852, 0.1728, 0.7144], ["O", 0.171, 0.0075, 0.6672], ["N", 0.9603, 0.468, 0.9579], ["Ga", 0.98, 0.9606, 0.7304], ["O", 0.3675, 0.0037, 0.719], ["O", 0.6459, 0.3347, 0.9599], ["O", 0.5189, 0.6719, 0.6662], ["O", 0.1398, 0.5343, 0.827], ["Ga", 0.6857, 0.9214, 0.7912], ["O", 0.5522, 0.1276, 0.8626], ["Ga", 0.8492, 0.2444, 0.8901], ["N", 0.765, 0.5321, 0.9064], ["O", 0.471, 0.5065, 0.9625], ["Ga", 0.5782, 0.1735, 0.9367], ["O", 0.007, 0.6692, 0.6641], ["N", 0.0958, 0.9359, 0.9146], ["Ga", 0.2736, 0.9799, 0.8245], ["O", 0.7442, 0.2399, 0.919], ["Ga", 0.0441, 0.3297, 0.8252], ["O", 0.2089, 0.6717, 0.7193], ["Ga", 0.021, 0.5837, 0.7359], ["N", 0.5157, 0.8335, 0.7192], ["O", 0.1892, 0.3192, 0.8055], ["O", 0.6689, 0.834, 0.9608], ["O", 0.0286, 0.6729, 0.8687], ["Ga", 0.0814, 0.8547, 0.8802], ["O", 0.817, 0.8179, 0.6677], ["O", 0.2561, 0.2701, 0.9143], ["O", 0.7125, 0.5598, 0.7673], ["O", 0.6743, 0.3325, 0.6262], ["Ga", 0.0122, 0.333, 0.6474], ["Ga", 0.1849, 0.3419, 0.8873], ["O", 0.6246, 0.6573, 0.8655], ["O", 0.9677, 0.9898, 0.625], ["O", 0.8643, 0.6678, 0.9606], ["Ga", 0.9919, 0.3281, 0.9456], ["O", 0.494, 0.4918, 0.6246], ["O", 0.497, 0.548, 0.8165], ["O", 0.891, 0.2911, 0.8069], ["O", 0.37, 0.1832, 0.8288], ["Ga", 0.3367, 0.4904, 0.6483], ["Ga", 0.5768, 0.3743, 0.7609], ["Ga", 0.5388, 0.4711, 0.6973], ["O", 0.8038, 0.936, 0.818], ["O", 0.8372, 0.1769, 0.6272], ["O", 0.3396, 0.6697, 0.6269], ["O", 0.0096, 0.8373, 0.7121], ["Ga", 0.1862, 0.662, 0.7962], ["Ga", 0.9985, 0.8289, 0.6748], ["O", 0.8409, 0.9969, 0.9081], ["Ga", 0.6002, 0.5278, 0.8945], ["Ga", 0.841, 0.5144, 0.8728], ["Ga", 0.3234, 0.0008, 0.6486], ["Ga", 0.3564, 0.846, 0.7068], ["Ga", 0.673, 0.1752, 0.6458], ["O", 0.3407, 0.8386, 0.6671], ["O", 0.8039, 0.6307, 0.6243], ["O", 0.841, 0.3394, 0.6669], ["Ga", 0.656, 0.8072, 0.6941], ["O", 0.8076, 0.1123, 0.8629], ["O", 0.2963, 0.808, 0.9094], ["O", 0.7446, 0.0672, 0.7649], ["O", 0.9561, 0.9008, 0.8619], ["O", 0.6948, 0.4462, 0.8453], ["O", 0.6795, 0.9637, 0.6672], ["Ga", 0.8149, 0.4864, 0.9408], ["O", 0.866, 0.1503, 0.9625], ["O", 0.4911, 0.0076, 0.9603], ["O", 0.0164, 0.399, 0.723], ["N", 0.0909, 0.2197, 0.8565], ["O", 0.6185, 0.2587, 0.7782], ["O", 0.1185, 0.0053, 0.8139], ["Ga", 0.0156, 0.8322, 0.9461], ["Ga", 0.8424, 0.5094, 0.6479], ["Ga", 0.9324, 0.8867, 0.8232], ["O", 0.85, 0.5052, 0.7185], ["O", 0.9709, 0.9601, 0.9639], ["O", 0.1621, 0.3546, 0.9636], ["Ga", 0.7185, 0.7123, 0.7497], ["O", 0.1779, 0.504, 0.6684], ["O", 0.934, 0.4127, 0.8699], ["Ga", 0.5093, 0.1676, 0.7082], ["O", 0.3149, 0.1863, 0.9604], ["Ga", 0.3165, 0.3067, 0.7342], ["O", 0.3995, 0.3685, 0.7689], ["O", 0.173, 0.364, 0.6254], ["Ga", 0.1222, 0.5696, 0.8644], ["O", 0.1497, 0.1551, 0.7202], ["O", 0.3695, 0.1631, 0.625], ["O", 0.2839, 0.8416, 0.8082], ["O", 0.2549, 0.9499, 0.8631], ["O", 0.8061, 0.9469, 0.719], ["O", 0.1756, 0.8392, 0.9639], ["O", 0.5997, 0.7584, 0.7687], ["N", 0.4986, 0.3232, 0.723], ["Ga", 0.725, 0.1912, 0.7907], ["Ga", 0.4937, 0.3266, 0.6464], ["Ga", 0.3536, 0.473, 0.7933], ["O", 0.6554, 0.4918, 0.6663], ["Ga", 0.6573, 0.5877, 0.8324], ["O", 0.6126, 0.0194, 0.8106], ["Ga", 0.4738, 0.6897, 0.8765], ["O", 0.5123, 0.1644, 0.6677], ["O", 0.6486, 0.8047, 0.6225], ["O", 0.8983, 0.8368, 0.7625], ["Ga", 0.508, 0.6799, 0.9463], ["Ga", 0.4316, 0.6834, 0.7463], ["O", 0.8434, 0.6957, 0.8168], ["N", 0.3601, 0.3526, 0.6719], ["Ga", 0.8384, 0.9868, 0.9446], ["O", 0.334, 0.4919, 0.725], ["Ga", 0.5201, 0.273, 0.8553], ["Ga", 0.1889, 0.4996, 0.7072], ["Ga", 0.9286, 0.0449, 0.8743], ["Ga", 0.3123, 0.348, 0.9487], ["Ga", 0.328, 0.8431, 0.9452], ["Ga", 0.6705, 0.6631, 0.6435], ["O", 0.5296, 0.0026, 0.6262], ["O", 0.5018, 0.618, 0.9114], ["O", 0.4638, 0.3634, 0.879], ["O", 0.0217, 0.3003, 0.909], ["Ga", 0.8432, 0.346, 0.7068], ["Ga", 0.1785, 0.1772, 0.6787], ["Ga", 0.6801, 0.012, 0.7297], ["Ga", 0.2608, 0.1, 0.9225], ["O", 0.6324, 0.6473, 0.7153]]}, "definitions": "The barrier for holes is the channel's valence edge less the insulator's, and that for electrons is the insulator's conduction edge less the channel's. By our own rule, the glass's valence edge passes over one filled level for every 20 anions, which in oxides usually puts it 0.2 to 0.7 eV under the highest, and with nitrogen can put it further. Its conduction edge passes over up to as many empty levels that are spread over fewer than ten atoms.", "run_times": ["r²SCAN and HSE06 on the channel's crystal (4 atoms): 11 s on 16 vCPUs (Intel Xeon).", "melt, quench and vibrations of the glass with PET-MAD, 6 runs (124 atoms): 2,705 to 3,780 s each on 4 vCPUs (AMD EPYC).", "r²SCAN relaxation of the glass in the DFT code, 6 runs (124 atoms): 162 to 2,187 s each on 16 vCPUs (AMD EPYC, Intel Xeon).", "levels of the glass in the DFT code, once with HSE06 and twice with dielectric-dependent PBE0, 6 runs (124 atoms): 413 to 1,172 s each on 16 vCPUs (AMD EPYC, Intel Xeon).", "melt and quench of the insulator on the channel with PET-MAD, 10 runs (310 atoms): 1,647 to 2,673 s each on 16 vCPUs (AMD EPYC).", "r²SCAN relaxation of the stack in the DFT code, 10 runs (400 atoms): 350 to 1,245 s each on 16 vCPUs (AMD EPYC, Intel Xeon)."]}